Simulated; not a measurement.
{"formula": "BiU3O4", "space_group": "P4/mmm", "property": "orbital make-up of the electronic states", "method": {"name": "r²SCAN+U (U = 1 eV on uranium), with Löwdin's projections of the states", "program": "dft", "known_error": "We haven't tested it with a U on an f shell, and without a U another choice of orbitals often changes a share by 10 to 60% of itself, and typically moves a centre by 0.1 eV, or by 0.3 for an early metal's d and 0.7 for a metal's p."}, "notes": ["The DFT code projects the states on free atoms' orbitals, made orthogonal by Löwdin's method, and our own script averages over energy, so counts and shares are approximate.", "A shell's centre is the mean energy of the middle 80% of its filled states, over all its element's atoms, and its marks are the means around their 10% and 90% points. Its count includes its share of the bonds, so a formally empty shell has one too.", "What a shell has below the lowest energy that is counted, as in the 2s bands of N, O and F, is left out, so its count can be short.", "Energies are from the Fermi level, and states are counted down to −12 eV, or −17 for Bi 6s. A shell may have gaps between its marks, so its centre is a mean and needn't be a level. Weight in a distant band can pull a mark far out, and the centre too.", "The U lowers the filled states of the shell that it acts on and raises the empty ones, so these figures depend on its size.", "In reality the 5f states of U are much changed by spin–orbit coupling and by correlation, which are left out, so their figures are only a rough guide.", "Densities of states are of both spins, and are converged to about 5%, except beside narrow peaks and in dips. Those at the Fermi level are averaged over about 0.1 eV, so beside a steep edge they take in its tail.", "The rest of the states lies in shells that aren't named, such as most elements' outer s, or in no orbital, as between the atoms. Most metals' empty p shells aren't projected on, so their neighbours' counts and shares take in part of that weight.", "The d shell of U is wide enough to take in part of the neighbours' states, so its weight in the filled states and at the Fermi level can be too high.", "These states are calculated without spin–orbit coupling, which would split Bi 6p.", "The remaining notes are on the crystal's structure and ground state.", "r²SCAN+U can choose the wrong magnetic order, or give one to a crystal that really has none."], "caution": "The crystal's structure or ground state is in some doubt; see the notes after the results.", "structure": {"cell": {"a": 3.949, "c": 9.413}, "sites": [["Bi", "1a", 0, 0, 0], ["U", "1b", 0, 0, 0.5], ["U", "2h", 0.5, 0.5, 0.2233], ["O", "4i", 0, 0.5, 0.3544]], "relaxed_in": "r²SCAN+U (U = 1 eV on uranium)", "starting_structure": "a guess, made by putting other elements into another crystal's structure, and relaxing or resizing it with learned potentials"}, "values": {"filled_shells": {"Bi 6s": {"electrons_per_atom": 1.6, "centre_eV": -10.68, "lower_mark_eV": -11.2, "upper_mark_eV": -9.1}, "Bi 6p": {"electrons_per_atom": 3.5, "centre_eV": -2.12, "lower_mark_eV": -3.5, "upper_mark_eV": -0.7}, "U 6d": {"electrons_per_atom": 1.6, "centre_eV": -5.11, "lower_mark_eV": -7.7, "upper_mark_eV": -1.2}, "U 5f": {"electrons_per_atom": 2.9, "centre_eV": -1.33, "lower_mark_eV": -4.9, "upper_mark_eV": -0.4}, "O 2p": {"electrons_per_atom": 4.7, "centre_eV": -5.5, "lower_mark_eV": -6.7, "upper_mark_eV": -4.3}}, "states_at_the_fermi_level_per_eV_per_atom": 0.37, "mean_states_per_eV_per_atom_in_ranges_from_the_fermi_level": {"−1.5 to 0 eV": 0.69, "−0.3 to 0 eV": 0.36, "0 to 0.3 eV": 0.5, "0 to 1.5 eV": 0.52}, "shares_at_the_fermi_level_percent": {"U 5f": 70, "Bi 6p": 15, "U 6d": 9, "O 2p": 4, "the rest": 2}, "states_at_the_fermi_level_per_eV_per_atom_of_its_element": {"Bi 6s": 0.008, "Bi 6p": 0.45, "U 6d": 0.091, "U 5f": 0.69, "O 2p": 0.032}}, "ground_state": {"method": "r²SCAN+U", "program": "dft", "energy_above_hull_meV_per_atom": 4, "magnetic_order": "ferromagnetic"}, "notes_on_the_results": {"notes": ["Within 1.5 eV of the Fermi level the density of states, per eV and atom and averaged over about 0.1 eV, is highest (1.28) at the upper end of that range. Within 1.5 eV of the Fermi level it is lowest (0.24) at +0.55 eV.", "The remaining notes are on the crystal's structure and ground state.", "The search of magnetic orders also led to another form, with space group C2/m and 18.35 Å³ per atom, which is 5 meV per atom lower, and which the energy above the hull doesn't count.", "The ground state's moments on uranium are the spins alone, without the orbital moments that spin–orbit coupling brings. The real moments on uranium, and their order, may be quite different, and in many such metals they vanish.", "An order of the f orbitals strains the crystal by up to 2.0% and shifts atoms by up to 0.04 Å, which is averaged out in the structure that is given.", "The electrons with a U may settle in several states, and this is the lowest that a search found in this cell. An order of f orbitals can distort a crystal far more here than it really does.", "The crystal comes out as a metal with its U, which suits insulators: a U favours moments, and an order of charges or orbitals that would open a gap can be missed.", "Spin–orbit coupling takes the ground state's density of states at the Fermi level from 0.37 to 0.46 per eV per atom."]}, "run_times": {"this_property": ["r²SCAN+U single point with density of states (8 atoms, 324 k-points, 1,904-point k-mesh for the density of states, spin-polarised): 3.4 min on 16 vCPUs (Intel Xeon)."]}}